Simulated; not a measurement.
{"formula": "Zn2Si2As3P", "space_group": "C2", "property": "point defect", "of": {"defect": "Nb on Si's site"}, "method": {"name": "HSE06 supercell at one k-point, with the atoms held where r²SCAN left them after a search in PBEsol, and corrected for its size", "program": "VASP 6.6.1, with our DFT code for the band gap and the permittivities, and pydefect 0.10.1 for the correction", "known_error": "Twenty donors' levels were 0.13 eV from measured ones on average, but the eight deeper than 0.1 eV were 0.3 off and the worst 1.2."}, "notes": ["Charges from +1 to −3 were calculated, in a supercell of 48 atoms whose images lie 10.3 Å apart. There, at one mean-value k-point, away from Γ, VASP relaxed 18 defect structures with PBEsol, and then, with r²SCAN, the best at each charge that the defect held. A relaxation stops, often at its first step in the second functional, once it is predicted to gain under 4 meV more in the first or 8 meV in the second, and that gain is counted. One that runs out of steps may have up to 50 meV left. The size correction (after Kumagai and Oba) uses a static permittivity of 12.2 to 12.3 by axis.", "Where Nb has a partly filled d or f shell, its levels are less sure, since its structures and spins are r²SCAN's, and a hybrid too can misplace such a shell.", "Each charge's spin was chosen in PBEsol, at a k-point that splits degenerate levels, so a higher one may be the true one. Only the nearest neighbours are listed, so longer bonds may be left out.", "The remaining notes are on the crystal's structure and ground state.", "The gap in r²SCAN is typically 20 to 30% too narrow, by our tests."], "structure": {"cell": {"a": 12.112, "b": 5.557, "c": 5.537, "beta": 116.85}, "sites": [["Zn", "4c", 0.1212, 0, 0.8621], ["Si", "4c", 0.1232, 0.514, 0.3786], ["As", "2a", 0, 0.2726, 0], ["As", "4c", 0.2499, 0.7599, 0.2611], ["P", "2b", 0, 0.74, 0.5]], "relaxed_in": "r²SCAN", "starting_structure": "a calculated one from the Materials Project"}, "values": {"host_band_gap_eV": 1.79, "stable_charges": [1, 0, -1], "transition_levels": [{"charges": "+1/0", "above_valence_band_eV": 0.41, "below_conduction_band_eV": 1.38}, {"charges": "0/-1", "above_valence_band_eV": 1.23, "below_conduction_band_eV": 0.56}]}, "ground_state": {"method": "r²SCAN", "program": "our DFT code", "energy_above_hull_meV_per_atom": 4, "magnetic_order": "none"}, "notes_on_the_results": {"notes": ["VASP then ran HSE06 on three of the defect's structures and on the perfect cell, with the atoms held. Those are the states that were stable in r²SCAN or might become so, and the hybrid hasn't tested any other charge. The valence-band top is the perfect cell's highest level, moved by r²SCAN's step from its k-point to the true top, and the gap of 1.8 eV is HSE06's by our DFT code.", "As the Fermi level rises through the gap, the defect's charge goes from +1 to 0, then −1. (+1/0) lies 0.41 eV above the valence-band top and 1.38 eV below the conduction-band bottom. (0/−1) lies 1.23 eV above the valence-band top and 0.56 eV below the conduction-band bottom.", "Counting from the valence-band top, the study from r²SCAN's energies, in the same gap, has (+1/0) at 0.52 eV; (0/−1) at 1.25 eV.", "At a charge of +1, it has 1 P at 2.41 Å and 3 As at 2.48 Å, where Si had 1 P at 2.27 Å and 3 As at 2.36 Å. At a charge of 0, with one unpaired electron and 84% of the atoms' spin on one Nb, it has 1 P at 2.42 Å and 3 As at 2.51 Å, where Si had 1 P at 2.27 Å and 3 As at 2.36 Å. At a charge of −1, with two unpaired electrons and 86% of the atoms' spin on one Nb, it has 1 P at 2.43 Å and 3 As at 2.51 Å, where Si had 1 P at 2.27 Å and 3 As at 2.36 Å."]}, "run_times": {"this_property": ["Our DFT code, r²SCAN single point (8 atoms, 60 k-points): 9 s on 4 vCPUs (AMD EPYC).", "Our DFT code, HSE06 single point with band energies (8 atoms, 5×5×5 k-mesh, bands at 3 k-points): 1.8 min on 16 vCPUs (AMD EPYC).", "Our DFT code, r²SCAN single point with band energies (8 atoms, 135 k-points, bands at 4 k-points): 13 s on 4 vCPUs (AMD EPYC).", "Our DFT code, r²SCAN DFPT Γ-point phonons, permittivity and Born charges with their ground state (8 atoms, 128 k-points, 9×9×9 k-mesh for the density and further k-points of its own for the field's response): 88 s on 16 vCPUs (AMD EPYC).", "pydefect, finite-size charge corrections, 22 runs: 1 to 2 s each on 4 vCPUs, summing to 43 s.", "Its runs, timed or not, include those on the perfect crystal, and the semilocal search for the defect's structures."]}}